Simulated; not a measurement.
{"formula": "C13H14AgClN2O4S2", "space_group": "P-1", "property": "band gap under pressure", "method": {"name": "r²SCAN+rVV10, from cells of slightly less and more volume with the shape and atoms relaxed, at 0 K", "program": "dft", "known_error": "In our tests of r²SCAN on nine mostly stiff crystals without moments, the gap's dE/d ln V was on average 1.0 eV from the measured one and its dE/dP 7 meV per GPa, though a soft crystal's error per GPa can be many times that."}, "notes": ["Its molecules, chains or layers are only weakly bound to one another, so the modulus, and any slope per GPa, is rough.", "The remaining notes are on the crystal's structure and ground state.", "r²SCAN+rVV10 puts Cu's and Ag's filled d levels too high, so such a compound's gap is typically 0.6 to 1.1 eV too narrow, and can close."], "values": {"gap_slope_with_pressure_meV_per_GPa": -106, "gap_slope_with_log_volume_eV": 1.18, "least_direct_gap_slope_with_log_volume_eV": 1.14, "hydrostatic_bulk_modulus_GPa": 11.1}, "structure": {"cell": {"a": 7.891, "b": 8.924, "c": 11.272, "alpha": 78.46, "beta": 85.66, "gamma": 83.55}, "sites": [["Ag", "2i", 0.1012, 0.4062, 0.1793], ["C", "2i", 0.1151, 0.6666, 0.5799], ["C", "2i", 0.1258, 0.405, 0.6573], ["C", "2i", 0.1474, 0.9645, 0.8565], ["C", "2i", 0.1698, 0.0908, 0.7457], ["C", "2i", 0.2345, 0.6448, 0.487], ["C", "2i", 0.2419, 0.3729, 0.5638], ["C", "2i", 0.244, 0.8146, 0.8324], ["C", "2i", 0.2962, 0.4948, 0.4786], ["C", "2i", 0.3044, 0.4979, 0.9339], ["C", "2i", 0.3621, 0.2405, 0.0178], ["C", "2i", 0.4181, 0.4849, 0.8345], ["C", "2i", 0.4955, 0.6577, 0.1705], ["C", "2i", 0.4743, 0.2172, 0.9214], ["O", "2i", 0.1417, 0.1104, 0.28], ["O", "2i", 0.2554, 0.0181, 0.4729], ["O", "2i", 0.3841, 0.2128, 0.3312], ["O", "2i", 0.4068, 0.9579, 0.2956], ["N", "2i", 0.0617, 0.5499, 0.6642], ["N", "2i", 0.2803, 0.3785, 0.0255], ["H", "2i", 0.0116, 0.9498, 0.8756], ["H", "2i", 0.0579, 0.7806, 0.5879], ["H", "2i", 0.1227, 0.06, 0.6662], ["H", "2i", 0.1953, 0.9951, 0.9362], ["H", "2i", 0.2142, 0.7925, 0.7449], ["H", "2i", 0.2755, 0.7434, 0.4234], ["H", "2i", 0.2872, 0.2562, 0.5561], ["H", "2i", 0.3042, 0.1102, 0.7284], ["H", "2i", 0.3352, 0.1479, 0.0929], ["H", "2i", 0.3818, 0.8173, 0.8329], ["H", "2i", 0.3863, 0.4703, 0.406], ["H", "2i", 0.4054, 0.6734, 0.2455], ["H", "2i", 0.4378, 0.5842, 0.764], ["H", "2i", 0.4618, 0.8956, 0.0825], ["S", "2i", 0.0491, 0.2662, 0.7746], ["S", "2i", 0.1746, 0.6639, 0.9531], ["Cl", "2i", 0.2982, 0.0742, 0.3464]], "relaxed_in": "r²SCAN+rVV10", "starting_structure": "a measured one from the Crystallography Open Database"}, "ground_state": {"method": "r²SCAN+rVV10", "program": "dft", "energy_above_hull_meV_per_atom": 455, "band_gap_eV": 2.68, "magnetic_order": "none"}, "notes_on_the_results": {"notes": ["With 2% less and more volume (steps of 0.02 in ln V), and the shape and atoms relaxed, the pressure changes by +0.24 and −0.20 GPa, which is a bulk modulus of 11.1 GPa. Each 1% of volume changes a by 0.51%, b by 0.02% and c by 0.41%, and the angles too.", "The r²SCAN+rVV10 gap changes by −24 meV when squeezed and by +23 meV when stretched, so dE/d ln V is 1.18 eV and dE/dP is −105.8 meV per GPa.", "The least direct gap changes by −24 meV when squeezed and by +21 meV when stretched, so its dE/d ln V is 1.14 eV and its dE/dP is −102.2 meV per GPa.", "The remaining notes are on the crystal's structure and ground state.", "Its volume ends 6% smaller than in the measured structure from which it began. The calculation leaves out thermal and zero-point expansion."]}, "run_times": {"this_property": ["r²SCAN+rVV10 relaxation in a fixed cell, 11 runs (74 atoms, 60 k-points): from 55 s (1 step) to 8.6 min (10 steps) on 16 vCPUs, summing to 44 min.", "r²SCAN+rVV10 single point with band energies, 3 runs (74 atoms, 18 k-points, bands at 39 k-points): 42 to 52 s each on 16 vCPUs (Intel Xeon), summing to 2.4 min.", "Together these used 12 vCPU-hours."]}}